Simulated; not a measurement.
{"formula": "Cs2HgNpCl6", "space_group": "Pmmn", "property": "Bader charges", "method": {"name": "r²SCAN+rVV10, with Bader's analysis of the density", "program": "our DFT code", "known_error": "In our tests on over 100 crystals, our DFT code's and VASP's mean charges of an element differed by 0.01 e in the median, and by about 0.3 e at most, in perchlorates, where our DFT code's match a calculation with all the electrons."}, "notes": ["A Bader charge is not an oxidation state: in a salt it's usually smaller, and in an alloy it also counts how the atoms share the space.", "Our own script averages the atoms' charges, and gives any maximum of the density on a bond between two like atoms of a non-metal or metalloid to those atoms.", "The values leave out spin–orbit coupling.", "The remaining notes are on the crystal's structure and ground state.", "A partly filled 5f shell has several states in r²SCAN, and a calculation can end in one that is up to 0.1 eV per atom above the lowest, with another gap and another ranking of the magnetic orders.", "The ground state's moments on neptunium are the spins alone, without the orbital moments that spin–orbit coupling brings. The real moments on neptunium, and their order, may be quite different, or they may vanish.", "r²SCAN puts the filled 5f levels of neptunium too high and the empty ones too low, so the real gap may be much wider than r²SCAN's, as it was by 1.5 to 2 eV in our tests of three dioxides.", "r²SCAN+rVV10 can choose the wrong magnetic order, or give one to a crystal that really has none."], "caution": "The crystal's structure or ground state is in some doubt; see the notes after the results.", "values": {"mean_charges_e": {"Cs": 0.89, "Hg": 0.03, "Np": 2.29, "Cl": -0.68}, "mean_basin_volumes_Å3": {"Cs": 39.2, "Hg": 44.3, "Np": 18.0, "Cl": 33.3}}, "structure": {"origin_choice": 2, "cell": {"a": 7.338, "b": 11.099, "c": 9.706}, "sites": [["Cs", "4e", 0.25, 0.0081, 0.1935], ["Hg", "2a", 0.25, 0.25, 0.6619], ["Np", "2b", 0.25, 0.75, 0.8261], ["Cl", "4e", 0.25, 0.5151, 0.8339], ["Cl", "4f", 0.0054, 0.25, 0.3585], ["Cl", "4f", 0.5025, 0.25, 0.9806]], "relaxed_in": "r²SCAN+rVV10", "starting_structure": "a calculated one from the Alexandria database"}, "ground_state": {"method": "r²SCAN+rVV10", "program": "our DFT code", "energy_above_hull_meV_per_atom": 116, "magnetic_order": "ferromagnetic", "kind_of_order_is_decided_in_this_method": false}, "notes_on_the_results": {"notes": ["The basins leave out 14% of the cell, where the density is under 0.001 electrons per bohr³.", "The remaining notes are on the crystal's structure and ground state.", "The crystal's strongest bonds, judged by their lengths, formed layers before its relaxation, and now form a three-dimensional network.", "The magnetic order is undecided, since the lowest states are too close to rank with confidence.", "The gap depends on the order: in r²SCAN+rVV10 and on the same k-points, another state, with opposed spins and no net moment, has a gap that is 0.06 eV wider."]}, "run_times": {"this_property": ["Our DFT code, r²SCAN+rVV10 single point with Bader charges (20 atoms, 64 k-points, spin-polarised): 1.8 min on 16 vCPUs (Intel Xeon)."]}}